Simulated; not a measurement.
{"material": "amorphous Ge₁₅Se₇₇Te₈", "family": "selector and phase-change alloys", "design": {"base": "Se", "second": "Ge", "second_percent": 15, "third": "Te", "third_percent": 8, "fourth": null, "fourth_percent": 0}, "nominal_atomic_percent": {"Ge": 15.0, "Se": 77.0, "Te": 8.0}, "method": "One cell of this glass, which learned potentials quenched from the melt and DFT then relaxed. One cell's values scatter about the glass's. The melts were cooled under a load, which was chosen to bring six trial glasses near their measured densities. So fast a quench leaves more disorder than a real glass has, and the composition may really crystallise or unmix. VASP then calculated the cells in r²SCAN+rVV10 at one k-point, without spin. A cell counts as relaxed if no force is over 0.15 eV/Å. A learned potential proposes how the ions follow a strain or a field, and directions in which it slides are pinned. That can leave one cell's modulus a fifth too high. The moduli are Voigt's averages, an upper bound. Neighbours are counted within 0.4 Å of the sum of their covalent radii but not across four-membered rings, and their means are over the atoms. The mean bond length averages each kind of bond's median. The formation energy is from the elements' crystals and molecules, whose runs had their own cutoff and k-meshes, with no correction. The electrons' responses are plain r²SCAN's. The spectrum is of independent electrons on a finer mesh, with the empty bands raised by HSE06's shift. Tauc's line is fitted where α is 100,000 to 400,000 per cm. The index is at 1550 nm, from that spectrum alone. The index leaves out the defects' absorption, below the Tauc gap or under 0.25 eV in r²SCAN. A nearly gapless cell's index can be a fifth from the others'.", "check_against_measurements": {"summary": "Against measurements on chalcogenide films and glasses, this method's mean error, and its root-mean-square error in a change, were: density 3% low and 4% (32 cases, and 1 with no value); Young's modulus 14% low and 20% (32 cases); index 7% high and 11% (18 cases); dielectric constant κ 4% high and 24% (8 cases, and 2 with no value); Tauc gap 22% low and 29% (27 cases). Over amorphous materials of all sorts, they were 1% high and 2% for 50 bond lengths, and 1% high and 13% for 53 coordination numbers. Between like materials the Tauc gap did no better than predicting no change. There were too few cases to judge dielectric constant κ. No formation energy or thermal conductivity was compared.", "properties": {"density": {"bar": "met", "least_change_taken_as_resolved": "10%"}, "Young's modulus": {"bar": "missed, with an error in a change of 20%, against a bar of 13% and 44% for predicting no change", "least_change_taken_as_resolved": "22%"}, "refractive index": {"bar": "missed, with an error in a change of 11%, against a bar of 3.5% and 22% for predicting no change", "least_change_taken_as_resolved": "13%"}, "mean bond length": {"bar": "missed, with an error in a change of 2.7% among films, against a bar of 2% and 22% for predicting no change", "least_change_taken_as_resolved": "4%"}, "mean coordination number": {"bar": "missed, with an error in a change of 13% (15% among films), against a bar of 10% and 69% for predicting no change", "least_change_taken_as_resolved": "17%"}}, "failed": {"Tauc gap, between like materials": "an error in a change of 29%, against a bar of 9% and 24% for predicting no change"}}, "atoms_in_the_cell": {"Ge": 15, "Se": 77, "Te": 8}, "density_g_per_cm3": 4.318, "youngs_modulus_gpa": 11.339, "mean_coordination": 2.36, "mean_bond_length_angstrom": 2.415, "formation_energy_ev_per_atom": -0.046, "static_dielectric_constant": 12.696, "refractive_index": 2.667, "tauc_gap_ev": 1.466, "bulk_modulus_gpa": 11.107, "shear_modulus_gpa": 4.263, "electronic_dielectric_constant": 7.824, "hse06_gap_between_levels_at_gamma_ev": 0.93, "failures": [], "structure_from_the_learned_potential": {"cubic_cell_side_angstrom": 14.663, "positions_angstrom": {"Ge": [[10.202, 11.96, 0.079], [10.027, 12.509, 5.72], [6.261, 4.697, 10.268], [8.459, 8.979, 0.648], [3.648, 2.109, 1.81], [11.014, 9.534, 7.606], [14.32, 4.319, 8.067], [2.851, 4.59, 9.472], [14.55, 7.955, 13.12], [13.376, 9.15, 10.128], [4.243, 7.909, 5.632], [0.673, 2.503, 2.582], [10.17, 9.276, 4.134], [8.019, 0.516, 6.632], [10.75, 3.579, 0.655]], "Se": [[0.922, 9.944, 10.625], [5.01, 8.799, 13.778], [6.363, 7.862, 0.771], [1.832, 5.117, 14.007], [5.092, 3.511, 0.548], [9.11, 0.995, 4.545], [10.093, 12.895, 12.547], [7.993, 11.308, 0.716], [10.022, 8.693, 13.517], [0.875, 10.405, 4.289], [13.046, 8.314, 7.947], [11.864, 11.57, 6.815], [14.328, 5.396, 5.906], [11.787, 3.199, 2.783], [5.749, 6.301, 6.558], [0.975, 2.359, 7.681], [6.453, 2.406, 4.273], [5.926, 1.623, 6.46], [9.04, 1.32, 8.659], [3.047, 13.996, 9.546], [5.989, 14.447, 0.522], [9.336, 8.538, 6.273], [12.481, 8.726, 4.19], [4.718, 0.096, 2.456], [8.128, 4.787, 8.788], [14.19, 0.645, 3.543], [11.074, 4.419, 12.056], [3.289, 10.723, 1.791], [9.777, 2.343, 12.164], [3.952, 10.795, 8.208], [7.879, 12.808, 6.725], [4.559, 10.999, 14.476], [5.461, 2.46, 10.217], [2.867, 3.694, 7.271], [13.119, 14.15, 0.253], [3.401, 3.026, 11.188], [13.841, 4.339, 2.391], [7.031, 5.238, 12.44], [0.698, 5.492, 9.867], [12.536, 4.253, 13.849], [12.835, 7.373, 11.593], [11.962, 11.009, 10.593], [4.54, 6.246, 9.61], [10.42, 1.424, 14.229], [12.597, 0.051, 8.933], [2.414, 7.081, 4.493], [10.076, 9.861, 9.798], [2.037, 7.019, 12.697], [0.478, 11.59, 7.838], [0.67, 0.927, 11.77], [8.765, 4.721, 0.725], [5.888, 9.355, 4.63], [7.998, 4.154, 4.705], [13.547, 10.527, 3.043], [11.567, 10.024, 0.105], [11.243, 3.45, 6.652], [1.665, 2.009, 0.487], [9.279, 6.666, 9.742], [2.667, 2.942, 3.814], [0.956, 13.762, 8.479], [12.108, 3.871, 8.816], [9.315, 7.761, 2.528], [2.883, 8.923, 7.345], [7.22, 13.071, 10.189], [11.086, 14.587, 5.317], [4.565, 10.39, 10.457], [1.008, 8.114, 1.6], [13.717, 7.374, 0.575], [1.275, 13.9, 2.979], [0.288, 10.311, 12.862], [2.303, 13.879, 11.77], [0.955, 12.321, 5.583], [11.322, 13.433, 1.632], [6.867, 10.742, 10.386], [9.438, 11.459, 3.669], [6.82, 6.115, 4.42], [10.375, 14.093, 9.155]], "Te": [[11.829, 5.716, 5.681], [13.013, 14.651, 11.527], [7.31, 2.187, 0.62], [2.455, 5.992, 1.876], [7.816, 14.073, 12.46], [7.6, 7.525, 11.52], [4.709, 11.42, 3.812], [0.451, 12.683, 0.778]]}}, "structure_relaxed_by_dft": {"cubic_cell_side_angstrom": 14.659, "positions_angstrom": {"Ge": [[10.343, 11.824, 0.086], [9.986, 12.53, 5.801], [6.297, 4.624, 10.352], [8.643, 8.875, 0.741], [3.379, 2.401, 1.958], [11.095, 9.572, 7.733], [14.392, 4.458, 8.049], [2.904, 4.513, 9.533], [0.103, 8.048, 13.207], [13.513, 9.128, 10.206], [4.408, 8.022, 5.425], [0.318, 2.53, 2.455], [10.273, 9.282, 4.272], [7.942, 0.584, 6.761], [10.36, 3.438, 0.891]], "Se": [[1.039, 10.005, 10.638], [5.412, 8.93, 13.539], [6.452, 7.933, 0.716], [2.152, 5.233, 13.839], [4.95, 4.141, 1.558], [9.027, 1.105, 4.681], [10.037, 12.784, 12.577], [8.172, 11.205, 0.818], [10.187, 8.542, 13.601], [0.983, 10.467, 4.103], [13.155, 8.345, 8.011], [11.824, 11.691, 7.0], [14.491, 5.517, 5.888], [11.466, 2.992, 2.987], [5.979, 6.745, 6.686], [0.896, 2.399, 7.686], [6.242, 2.614, 4.543], [5.884, 1.767, 6.731], [8.941, 1.275, 8.833], [2.819, 13.814, 9.875], [5.397, 0.55, 14.533], [9.414, 8.556, 6.409], [12.599, 8.852, 4.513], [4.629, 0.38, 2.078], [8.069, 4.747, 8.731], [13.912, 0.553, 3.294], [10.914, 3.557, 12.21], [3.306, 10.698, 1.384], [10.749, 1.249, 12.446], [3.871, 10.829, 7.883], [7.787, 12.864, 6.685], [4.777, 11.093, 14.226], [5.502, 2.372, 10.344], [2.887, 3.597, 7.331], [13.119, 14.09, 0.021], [3.391, 2.904, 11.232], [13.364, 4.291, 2.503], [7.114, 5.327, 12.462], [0.802, 5.537, 9.904], [12.2, 4.042, 14.128], [13.026, 7.359, 11.717], [12.103, 10.972, 10.724], [4.578, 6.172, 9.72], [9.204, 1.396, 0.247], [12.411, 0.32, 8.544], [3.057, 6.531, 4.217], [10.211, 9.839, 9.94], [2.273, 7.24, 12.649], [0.359, 11.567, 7.745], [0.334, 1.111, 11.843], [8.61, 4.943, 0.894], [5.899, 9.55, 4.318], [7.984, 4.182, 4.911], [13.621, 10.352, 2.942], [11.727, 9.892, 0.144], [11.294, 3.659, 6.704], [1.56, 2.246, 0.421], [9.508, 6.304, 9.832], [2.155, 3.014, 3.891], [0.895, 13.692, 8.523], [12.178, 4.152, 8.836], [9.542, 7.72, 2.641], [2.815, 8.98, 6.937], [7.31, 12.823, 10.027], [11.008, 14.644, 5.345], [4.716, 10.177, 9.974], [0.887, 7.347, 2.228], [13.92, 7.094, 0.54], [1.178, 13.998, 2.862], [0.419, 10.415, 12.889], [1.736, 13.881, 11.986], [0.815, 12.353, 5.463], [11.443, 13.369, 1.541], [7.007, 10.472, 9.739], [9.533, 11.454, 3.738], [7.169, 6.332, 4.653], [10.322, 14.034, 9.05]], "Te": [[11.973, 5.832, 5.58], [12.822, 14.635, 11.086], [6.955, 2.781, 0.077], [3.153, 6.292, 1.413], [7.513, 13.296, 12.495], [7.815, 7.498, 11.336], [4.588, 11.504, 3.44], [0.476, 12.709, 0.647]]}}, "run_times": ["melt and quench on a learned NEP in LAMMPS, and an anneal on PET-MAD-S 1.6, 6 runs (100 atoms): 1,190 to 1,792 s each on 4 vCPUs (AMD EPYC).", "r²SCAN+rVV10 relaxation in VASP, 6 runs (100 atoms): 423 to 3,025 s each on 16 vCPUs (AMD EPYC).", "r²SCAN response to a field in VASP, 4 runs (100 atoms): 1,415 to 4,266 s each on 16 vCPUs (AMD EPYC, Intel Xeon).", "r²SCAN+rVV10 force constants in VASP, 4 runs (100 atoms): 511 to 1,126 s each on 16 vCPUs (AMD EPYC).", "r²SCAN+rVV10 elastic constants in VASP, 6 runs (100 atoms): 957 to 2,057 s each on 16 vCPUs (AMD EPYC).", "HSE06 levels in VASP, 4 runs (100 atoms): 224 to 359 s each on 16 vCPUs (AMD EPYC).", "r²SCAN optical spectrum in VASP, 4 runs (100 atoms): 548 to 1,054 s each on 16 vCPUs (AMD EPYC, Intel Xeon)."]}